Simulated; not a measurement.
{"formula": "CdTc2O8", "space_group": "P-3m1", "property": "orbital make-up of the electronic states", "method": {"name": "r²SCAN+rVV10, with Löwdin's projections of the states", "program": "our DFT code", "known_error": "In our tests on 61 crystals, our DFT code and VASP agreed within 0.05 eV on a centre and 1 point on a share nine times in ten, but another choice of orbitals often changes a share by 10 to 60% of itself, and typically moves a centre by 0.1 eV, or by 0.3 for an early metal's d and 0.7 for a metal's p."}, "notes": ["Our DFT code projects the states on free atoms' orbitals, made orthogonal by Löwdin's method, and our own script averages over energy, so counts and shares are approximate.", "A shell's centre is the mean energy of the middle 80% of its filled states, over all its element's atoms, and its marks are the means around their 10% and 90% points. Its count includes its share of the bonds, so a formally empty shell has one too.", "What a shell has below the lowest energy that is counted, as in the 2s bands of N, O and F, is left out, so its count can be short.", "In our tests against measurement (in arXiv:1505.05245 and arXiv:2007.11150), r²SCAN put the d states of Zn and Cd 1.6 to 3.2 eV too high.", "Energies are from the valence-band top, and states are counted down to −12 eV, or −17 for Cd 4d. A shell may have gaps between its marks, so its centre is a mean and needn't be a level. Weight in a distant band can pull a mark far out, and the centre too.", "The shares of the highest filled and the lowest empty state are means over any states that are degenerate with them. Those within 0.3 eV can differ, since a flatter band nearby can outweigh that state.", "The rest of the states lies in shells that aren't named, such as most elements' outer s, or in no orbital, as between the atoms. Most metals' empty p shells aren't projected on, so their neighbours' counts and shares take in part of that weight.", "The remaining notes are on the crystal's structure and ground state.", "The gap in r²SCAN+rVV10 is typically 20 to 30% too narrow, by our tests."], "values": {"filled_shells": {"Cd 4d": {"electrons_per_atom": 9.9, "centre_eV": -5.48, "lower_mark_eV": -6.3, "upper_mark_eV": -3.0}, "Tc 4d": {"electrons_per_atom": 4.2, "centre_eV": -4.13, "lower_mark_eV": -5.3, "upper_mark_eV": -3.3}, "O 2p": {"electrons_per_atom": 4.7, "centre_eV": -1.78, "lower_mark_eV": -4.7, "upper_mark_eV": -0.2}}, "shares_within_0.3_eV_of_the_valence_band_top_percent": {"O 2p": 97, "Cd 4d": 1, "the rest": 1}, "shares_within_0.3_eV_of_the_conduction_band_bottom_percent": {"Tc 4d": 49, "O 2p": 47, "the rest": 4}, "shares_of_the_highest_filled_state_percent": {"O 2p": 97, "Cd 4d": 1, "the rest": 1}, "shares_of_the_lowest_empty_state_percent": {"Tc 4d": 50, "O 2p": 45, "the rest": 5}}, "structure": {"cell": {"a": 6.16, "c": 4.941}, "sites": [["Cd", "1a", 0, 0, 0], ["Tc", "2d", "1/3", "2/3", 0.344], ["O", "2d", "1/3", "2/3", 0.6859], ["O", "6i", 0.1798, 0.8202, 0.2388]], "relaxed_in": "r²SCAN+rVV10", "starting_structure": "a calculated one from the Open Quantum Materials Database"}, "ground_state": {"method": "r²SCAN+rVV10", "program": "our DFT code", "energy_above_hull_meV_per_atom": 0, "magnetic_order": "none"}, "run_times": {"this_property": ["Our DFT code, r²SCAN+rVV10 single point with density of states (11 atoms, 5×5×5 k-mesh, 11×11×11 k-mesh for the density of states): 12 s on 16 vCPUs (Intel Xeon)."]}}